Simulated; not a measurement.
{"formula": "Ni5Pt6Sb", "space_group": "Immm", "property": "magnetic moments under pressure", "method": {"name": "r²SCAN, from cells of slightly less and more volume with the shape and atoms relaxed, at 0 K", "program": "dft", "known_error": "In our tests of r²SCAN on three strongly magnetic metals, the net moment's fall with pressure was within 12% of the measured one in two of them, but three times too small in YFe₂, and in 29 crystals whose d ln m/d ln V was 1 or more, another meta-GGA found no magnetic order in half, and typically differed by a factor of two in the rest."}, "notes": ["The values leave out spin–orbit coupling.", "The remaining notes are on the crystal's structure and ground state.", "r²SCAN can give a metal moments that are too large, or that the real one lacks, and can choose the wrong order."], "caution": "Some of these results are doubtful; see the notes after them.", "values": {"log_moment_slope_with_log_volume": 1.41, "hydrostatic_bulk_modulus_GPa": 199}, "structure": {"cell": {"a": 3.921, "b": 7.268, "c": 11.708}, "sites": [["Ni", "2a", 0, 0, 0], ["Ni", "4i", 0, 0, 0.3298], ["Ni", "4j", 0.5, 0, 0.1695], ["Pt", "4h", 0, 0.2689, 0.5], ["Pt", "8l", 0, 0.2457, 0.1697], ["Sb", "2d", 0.5, 0, 0.5]], "relaxed_in": "r²SCAN", "starting_structure": "a calculated one from the Alexandria database"}, "ground_state": {"method": "r²SCAN", "program": "dft", "energy_above_hull_meV_per_atom": 41, "magnetic_order": "ferromagnetic"}, "notes_on_the_results": {"notes": ["With 2% less and more volume (steps of 0.02 in ln V), and the shape and atoms relaxed, in the same magnetic order, the pressure changes by +4.18 and −3.78 GPa, which is a bulk modulus of 199 GPa. Each 1% of volume changes a by 0.26%, b by 0.44% and c by 0.30%.", "The integral of the spin density's size, which is 0.55 μB per atom, changes by −3.26% when squeezed and by +2.38% when stretched, so d ln m/d ln V is 1.41. The net moment changes by −0.173 and +0.126 μB per formula unit.", "Its elastic constants didn't settle whether the structure is mechanically stable, and these results are for it with its symmetry kept."]}, "run_times": {"this_property": ["r²SCAN relaxation in a fixed cell, 6 runs (12 atoms, 540 k-points, spin-polarised): from 24 s (2 steps) to 49 s (5 steps) on 16 vCPUs (AMD EPYC), summing to 3.5 min."]}}